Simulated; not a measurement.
{"formula": "K2NdSmS4", "space_group": "P2/m", "property": "refractive index and optical absorption", "method": {"name": "r²SCAN+rVV10 by independent particles, moved to HSE06's gap, without excitons, local fields, phonons or spin–orbit coupling", "program": "our DFT code", "known_error": "We have no test with 4f electrons held in the core, and in our tests on 54 other crystals with direct gaps over 1.2 eV, it missed the refractive index measured below the gap by 3% on average."}, "notes": ["The 4f electrons of Nd and Sm are held in the core, so every transition from or to them is missing, and the real crystal can absorb light below these onsets.", "The onsets share the error of HSE06's gap. In our tests on six semiconductors with 4f electrons in the core, HSE06's gap was narrower than the measured one, mostly an edge of absorption, by 0.35 eV on average and by up to 0.6.", "The remaining notes are on the crystal's structure and ground state.", "Nd and Sm are calculated as trivalent, with their 4f electrons held in the core, so those moments and levels are left out. Their PAW files are pslibrary's, regenerated with an added f projector that was set by agreement with VASP.", "Sm's empty 4f level may really lie below the conduction band, and narrow the gap.", "The gap in r²SCAN+rVV10 is usually too narrow, unless a real 4f level lies inside it."], "values": {"refractive_index_at_long_wavelengths": 2.17, "electronic_permittivity": 4.73, "refractive_index_at_589_nm": 2.28, "refractive_index_at_589_nm_by_polarisation": {"perpendicular to the ab plane": 2.18, "along b": 2.33, "along a": 2.33}, "birefringence_at_long_wavelengths": 0.118, "birefringence_at_589_nm": 0.149, "abbe_number": 14, "onset_of_direct_absorption_at_1_per_μm_eV": 3.62, "onset_above_band_gap_eV": 0.5, "onset_of_direct_absorption_at_10_per_μm_eV": 3.73, "direct_absorption_at_589_nm_per_μm": 0, "efficiency_of_an_ideal_solar_cell_0.5_μm_thick_by_direct_absorption_percent": 0.8}, "structure": {"cell": {"a": 7.172, "b": 4.14, "c": 7.666, "beta": 108.17}, "sites": [["K", "1a", 0, 0, 0], ["K", "1e", 0.5, 0.5, 0], ["Nd", "1f", 0, 0.5, 0.5], ["Sm", "1g", 0.5, 0, 0.5], ["S", "2m", 0.2399, 0, 0.7104], ["S", "2n", 0.2667, 0.5, 0.291]], "relaxed_in": "r²SCAN+rVV10", "starting_structure": "a calculated one from the Alexandria database"}, "ground_state": {"method": "r²SCAN+rVV10", "program": "our DFT code", "energy_above_hull_meV_per_atom": 1, "magnetic_order_without_4f_moments": "none"}, "notes_on_the_results": {"notes": ["Every transition is moved up by 0.59 eV, which makes the least direct gap 3.13 eV, as in HSE06. That is also its band gap, to within 0.02 eV.", "The transition across r²SCAN+rVV10's least direct gap, at Γ, is forbidden or nearly so: its Kane energy 2|p|²/m is under 0.01 eV. The first transition at that point whose mean Kane energy is 1 eV or more lies 0.54 eV higher.", "Direct absorption that is under 1 per μm, but can still matter in a thick piece, begins at the least direct gap of 3.13 eV.", "The polarisations' onsets lie close together: their spread, from where one reaches 1 per μm to where all do, is 0.06 eV.", "Up to 10 eV, the mean ε₂, smoothed by 0.1 eV, has peaks of 6.8 at 4.4 eV, 8.5 at 7.3 eV and 7.2 at 8.0 eV.", "Sunlight (AM1.5G) offers 1.3 mA/cm² above the band gap of 3.12 eV, of which a film 500 nm thick on a mirror, with no reflection at its front, absorbs 0.3. With only the radiative loss of a perfect absorber with that gap, a film's efficiency would be 0.8%."]}, "run_times": {"this_property": ["Our DFT code, HSE06 single point with band energies (8 atoms, 50 k-points, bands at 6 k-points): 56 s on 16 vCPUs (Intel Xeon).", "Our DFT code, r²SCAN+rVV10 single point with independent-particle optics (8 atoms, 80 k-points, 82 bands, k·p interpolation between the k-points): 28 s on 4 vCPUs (AMD EPYC).", "Our DFT code, r²SCAN+rVV10 single point with independent-particle optics (8 atoms, 80 k-points, 1 k-point for the optics, 28 empty bands): 13 s on 4 vCPUs (AMD EPYC).", "Together these used 18 vCPU-minutes."]}}